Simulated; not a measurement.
{"formula": "MnPS4", "space_group": "P-1", "property": "magnetic ground state among collinear orders", "method": {"name": "r²SCAN+rVV10", "program": "dft", "known_error": "On insulators without a U in our tests, it told rightly whether a magnet has a net moment or is an antiferromagnet in 124 of 135, missed measured ordered moments by 0.4 μB on average, and gave an order to 9 of 22 that really have none. Its competing phases and elements may have used one too. Put on one zero, their energies agreed within 0.13 meV per atom in nine of ten, but about one magnetic run in fifty ended in another state."}, "notes": ["The moments are spins alone, and a site's is that within a sphere whose radius is about 0.4 of its atom's shortest bond.", "A label such as S2 counts that element's sites, in the structure's order.", "Without a U, the gap in r²SCAN+rVV10 of a compound with moments on an open d shell can be several times too narrow."], "caution": "Some of these results are doubtful; see the notes after them.", "structure": {"cell": {"a": 6.412, "b": 6.075, "c": 6.863, "alpha": 90.13, "beta": 109.63, "gamma": 91.06}, "sites": [["Mn", "2i", 0.2479, 0.0144, 0.2405], ["P", "2i", 0.208, 0.8374, 0.7992], ["S", "2i", 0.0897, 0.3182, 0.3389], ["S", "2i", 0.1088, 0.1499, 0.8381], ["S", "2i", 0.3721, 0.7208, 0.0877], ["S", "2i", 0.4008, 0.7969, 0.6147]], "relaxed_in": "r²SCAN+rVV10", "starting_structure": "a calculated one from the Open Quantum Materials Database"}, "values": {"magnetic_order": "antiferromagnetic", "kind_of_order_is_decided_in_this_method": true, "net_moment_μB_per_formula_unit": 0.0, "site_moments_μB": {"Mn": [3.6, -3.6], "S2": [0.07, -0.07], "S4": [0.04, -0.04]}, "list_of_orders": [{"order": "spins opposed in all of the Mn–Mn pairs at 3.71 Å, none at 3.93 Å, all at 6.07 Å and all at 7.04 Å", "energy_meV_per_magnetic_atom": -6.0}, {"order": "the ground state's order (spins opposed in all of the Mn–Mn pairs at 3.71 Å, all at 3.93 Å, all at 6.07 Å and none at 7.04 Å)", "energy_meV_per_magnetic_atom": -5.6}, {"order": "spins opposed in all of the Mn–Mn pairs at 3.71 Å, half at 3.93 Å, half at 6.07 Å and all at 7.04 Å", "energy_meV_per_magnetic_atom": -5.6}, {"order": "spins opposed in all of the Mn–Mn pairs at 3.71 Å, half at 3.93 Å, half at 6.07 Å and none at 7.04 Å", "energy_meV_per_magnetic_atom": -5.6}, {"order": "parallel spins", "energy_meV_per_magnetic_atom": 0}]}, "ground_state": {"method": "r²SCAN+rVV10", "program": "dft", "energy_above_hull_meV_per_atom": 11}, "notes_on_the_results": {"notes": ["By their coarse meshes of k-points, the list's energies can be several meV off.", "The crystal's relaxation moved far from the starting structure.", "Spins are opposed in all of the Mn–Mn pairs at 3.74 Å and in all at 3.93 Å. The spins form alternating (0 1 −2) layers, 2.9 Å apart.", "This is the lowest state found from 23 collinear starts. The list's distances and energies, per Mn, are from rougher runs with fewer k-points, on the structure relaxed from parallel spins. With the two compared states relaxed and with the full k-points, this state lies 9.3 meV per Mn below parallel spins. The order that is lowest in the list has no final run to set against this one, so the pattern of the opposed spins is in doubt. The list leaves out further states, from −5.5 up."]}}